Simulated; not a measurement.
{"formula": "CsInSnCl6", "space_group": "P312", "property": "effective masses", "method": {"name": "r²SCAN+rVV10 without spin–orbit coupling or phonons, as the bare bands' conductivity masses, averaged over each edge's carriers at 300 K", "program": "The DFT code and BoltzTraP2 26.3.1", "known_error": "We have no test on bands as narrow as its holes', whose masses depend strongly on the functional, and whose real carriers often hop as small polarons, while in our tests the electrons' masses of 12 semiconductors were 8% off HSE06's."}, "notes": ["A carrier's mass is the harmonic mean over directions.", "The distance to the next band is the least at one k-point, among the states within 0.1 eV of the edge.", "A density-of-states mass gives the effective density of states at 300 K, and can lie under the conductivity mass where a band isn't parabolic.", "Coordinates of k are in the reciprocal axes of the conventional cell.", "The remaining notes are on the crystal's structure and ground state.", "The gap of a halide in r²SCAN+rVV10 is typically 25 to 35% too narrow, by our tests."], "values": {"electron_mass_mₑ": 1.4, "electron_masses_by_direction_mₑ": {"in the ab plane": 1.6, "along c": 1.1}, "electron_density_of_states_mass_mₑ": 1.3, "effective_density_of_conduction_states_at_300_K_per_cm3": 3.7e+19, "conduction_bottom_at": "Γ", "distance_to_the_next_conduction_band_eV": 0.77, "hole_mass_mₑ": 23, "hole_masses_by_direction_mₑ": {"in the ab plane": 18, "along c": 46}, "hole_density_of_states_mass_mₑ": 18, "effective_density_of_valence_states_at_300_K_per_cm3": 2e+21, "valence_top_at": "near k = (0.67, −0.33, 0.39)", "distance_to_the_next_valence_band_eV": 1.48}, "structure": {"cell": {"a": 7.057, "c": 7.396}, "sites": [["Cs", "1a", 0, 0, 0], ["In", "1d", "1/3", "2/3", 0.5], ["Sn", "1f", "2/3", "1/3", 0.5], ["Cl", "6l", 0.033, 0.3869, 0.299]], "relaxed_in": "r²SCAN+rVV10", "starting_structure": "a calculated one from the Alexandria database"}, "ground_state": {"method": "r²SCAN+rVV10", "program": "dft", "energy_above_hull_meV_per_atom": 67, "magnetic_order": "none"}, "run_times": {"this_property": ["r²SCAN+rVV10 single point with band energies, 3 runs (9 atoms, 48 k-points): from 8 s (bands at 1 k-point) to 23 s (bands at 27 k-points) on 4 vCPUs, summing to 47 s.", "r²SCAN+rVV10 single point with band energies, 3 runs (9 atoms, 48 k-points): from 12 s (bands at 112 k-points) to 24 s (bands at 320 k-points) on 16 vCPUs (Intel Xeon), summing to 51 s.", "BoltzTraP2, band interpolation and Boltzmann transport (9 atoms, 2 bands, 132 irreducible k-points): 3 s on 4 vCPUs (AMD EPYC).", "Together these used 17 vCPU-minutes."]}}